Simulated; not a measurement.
{"material": "amorphous Si₆₉Ca₃₁ oxynitride with 52% N", "nominal_atomic_percent": {"Ca": 13.24, "N": 29.79, "O": 27.5, "Si": 29.47}, "how_its_cells_were_made": "The learned potential PET-MAD-S 1.6 cooled 6 melts of about 101 atoms (starting temperature 3700 to 4200 K) at 81 to 92 K/ps, with its pressure corrected to DFT's, to 45% of their starting temperature, and then to 300 K in a few ps. VASP, in r²SCAN+rVV10 without spin, then relaxed each glass's atoms and volume at 0 K. Springs kept the hot anions from pairing. So fast a quench leaves more disorder than a real glass has, and the composition may really crystallise or unmix.", "cell": "Number 5 of 6. One cell's values scatter about the glass's.", "atoms_in_the_cell": {"Ca": 14, "N": 30, "O": 27, "Si": 29}, "structure": {"method": "A learned potential's quench, last relaxed in r²SCAN+rVV10 by our DFT code.", "cubic_cell_side_angstrom": 10.993, "positions_angstrom": {"Ca": [[0.48, 1.92, 0.83], [6.89, 9.92, 10.93], [10.98, 2.78, 8.67], [10.67, 5.63, 0.09], [3.17, 6.14, 9.49], [8.82, 7.99, 8.82], [5.64, 0.13, 7.5], [3.32, 2.59, 5.81], [7.51, 5.98, 1.55], [5.0, 5.6, 4.13], [7.84, 2.29, 10.03], [7.47, 8.78, 4.88], [8.98, 1.65, 5.56], [0.68, 10.02, 6.48]], "N": [[6.88, 1.07, 1.02], [10.55, 0.29, 4.6], [4.74, 6.21, 0.27], [1.89, 7.56, 3.03], [10.92, 9.33, 9.26], [3.24, 7.3, 5.06], [7.6, 10.0, 8.75], [3.07, 0.13, 10.18], [9.0, 6.89, 4.75], [2.23, 0.58, 5.43], [10.64, 3.85, 6.75], [5.92, 7.43, 5.96], [9.09, 4.31, 8.97], [9.13, 2.67, 1.89], [4.8, 7.54, 2.73], [3.27, 3.92, 3.39], [3.6, 1.99, 8.07], [6.41, 2.75, 8.04], [3.96, 9.58, 6.51], [1.23, 0.6, 2.69], [3.43, 9.9, 3.65], [4.85, 3.34, 1.02], [3.93, 1.19, 1.88], [9.29, 8.93, 6.61], [8.06, 4.7, 6.34], [4.95, 0.81, 5.21], [0.61, 3.96, 1.99], [1.12, 5.31, 4.55], [6.94, 4.43, 10.73], [1.0, 2.84, 4.51]], "O": [[4.29, 6.89, 7.69], [10.85, 9.22, 2.61], [4.62, 9.05, 0.28], [6.77, 8.01, 1.01], [9.28, 0.08, 2.08], [9.88, 6.44, 7.32], [0.86, 6.6, 9.36], [5.51, 2.79, 3.46], [9.79, 0.32, 7.63], [1.12, 0.66, 8.37], [5.38, 1.64, 10.07], [5.44, 4.78, 6.52], [7.59, 10.92, 6.16], [9.52, 5.46, 1.94], [9.64, 4.16, 4.22], [1.71, 2.54, 10.02], [0.53, 7.75, 5.61], [6.89, 6.14, 8.44], [6.9, 2.64, 5.47], [7.14, 5.19, 3.71], [2.51, 8.41, 9.94], [7.48, 1.05, 3.67], [8.66, 6.49, 10.41], [4.49, 4.19, 9.52], [2.29, 9.64, 1.3], [10.13, 1.07, 10.1], [0.55, 7.83, 0.54]], "Si": [[1.59, 6.93, 4.63], [6.12, 1.65, 4.43], [5.81, 6.3, 7.21], [8.14, 1.34, 2.14], [4.3, 7.96, 6.31], [5.28, 4.64, 10.97], [1.62, 4.07, 3.33], [7.84, 5.3, 9.65], [10.7, 10.98, 9.04], [6.71, 3.69, 6.7], [3.49, 8.16, 3.51], [3.68, 10.67, 5.22], [5.19, 7.63, 1.09], [10.6, 10.77, 3.0], [4.19, 2.88, 2.49], [9.93, 4.01, 2.44], [3.2, 9.65, 10.75], [0.11, 4.1, 5.21], [2.84, 10.95, 2.42], [4.91, 2.72, 8.85], [9.42, 4.85, 7.39], [0.88, 8.12, 9.88], [9.89, 7.49, 6.02], [8.47, 10.24, 7.34], [5.31, 1.68, 0.73], [1.09, 8.48, 1.9], [8.35, 5.37, 4.72], [2.49, 1.33, 9.2], [1.05, 1.14, 4.4]]}}, "density": {"method": "The volume that VASP's r²SCAN+rVV10 gave after the learned potential's quench.", "known_error": "It was 4% from the measured density (root mean square) in 45 oxide glasses and dense films.", "g_per_cm3": 2.78}, "thermal_conductivity": {"method": "Calculated by the harmonic theory of Allen and Feldman, in r²SCAN+rVV10 without spin, by our plane-wave PAW DFT code. That relaxed the cell's atoms again at its volume, to 0.003 eV/Å, and found its force constants by perturbation theory, at 500 eV and Γ. They were interpolated to 4×4×4 wavevectors, with the long-ranged forces of the Born charges. A mode's diffusivity sums its couplings to the others by the heat flux, and we gave that sum's delta function a Gaussian's standard deviation of 1.5 meV, which is four spacings of the lower half of the modes. The modes have Bose–Einstein statistics, and the structure is frozen at every temperature. Anharmonicity, the long free paths of sound waves, any electrons' heat and a film's interfaces are left out.", "known_error": "It usually reads low, and it failed its check on films. For about 55 bulk oxide glasses at room temperature, it gave a median 0.8 of the measured value, and 0.65 to 1.1 for eight in ten. About a quarter of those were measured as diffusivities, which we multiplied by our own heat capacities. For 19 oxide and nitride films the median was 0.8 too, but that range was 0.5 to 1.6, and it predicted the changes between one laboratory's films no better than assuming none. In–Zn and In–Ga–Zn oxides read 0.45 to 0.75, and no oxide of Hf or Zr could be checked. Other temperatures are nearly unchecked, and the cold values can be much lower still, as Si₃N₄'s was at 100 K.", "at_300_k_w_per_m_k": 0.928, "along_x_y_and_z_at_300_k_w_per_m_k": [0.99, 0.941, 0.853], "by_temperature_w_per_m_k": {"100 K": 0.427, "150 K": 0.622, "200 K": 0.759, "250 K": 0.857, "300 K": 0.928, "400 K": 1.02, "500 K": 1.08, "600 K": 1.12}}, "dielectric_response": {"method": "Perturbation theory in r²SCAN+rVV10 by our DFT code, on a shifted 2×2×2 mesh, with the ions' part from the harmonic modes at Γ. One soft mode can dominate that part in a cell.", "known_error": "These weren't themselves checked against measurements. In 356 oxide cells both constants were a median 2% above those of a method in VASP, whose static constant erred by about 25% against measured oxides. That one was 1.6 to 1.8 times too high for five of nine films with much La or Zr, and only 0.4 to 0.6 of the four highest measured constants, those of Nb₂O₅, SrTa₂O₆, LaLuO₃ and a bismuth borate.", "electronic_dielectric_constant": 3.3, "static_dielectric_constant": 8.61, "mean_born_charges_e": {"Ca": 2.34, "N": -2.3, "O": -1.98, "Si": 3.09}}, "run_times": ["r²SCAN+rVV10 relaxation, perturbation theory with a field and Allen–Feldman sums in our DFT code (100 atoms): 472 s on 16 vCPUs (AMD EPYC)."]}